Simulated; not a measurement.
{"formula": "Nb3Si", "space_group": "I-4", "property": "surface energy and work function", "of": {"face": "(1 0 1)", "terminations": ["Nb, with Nb at 0.55 Å and Si at 0.68 Å beneath it as cut", "Nb, with Si at 0.59 Å beneath it as cut"]}, "method": {"name": "r²SCAN on a slab", "program": "dft", "known_error": "In our r²SCAN tests, work functions were 0.2 eV too low on average and up to 0.7 (37 faces of 16 crystals), and five elements' mean surface energies within 21% of measurement; compounds' are untested."}, "notes": ["The surface stress is rough: in our test on one face of a metal, it went from 0.8 to 1.9 N/m with the mesh and the thickness.", "The cut parts a slightly buckled plane of atoms, and a face that ends in the whole plane can have very different values.", "The cut breaks 35.5 Nb–Nb (2.91 to 3.28 Å) and 16.9 Nb–Si (2.60 to 2.71 Å) bonds per nm², for the two new faces together.", "The slab's two sides differ, so its energy and stress are their means, and any pair of numbers is in the order of the terminations.", "The slab is bare and stoichiometric. A learned potential (PET-OMat) chose its cut and starting positions, from which r²SCAN relaxed it, with its middle held. A reconstruction may have been missed, and no other thickness was tried."], "caution": "The crystal's structure or ground state is in some doubt; see the notes after the results.", "structure": {"cell": {"a": 10.294, "c": 5.145}, "sites": [["Nb", "8g", 0.0142, 0.1428, 0.2359], ["Nb", "8g", 0.0823, 0.5968, 0.0125], ["Nb", "8g", 0.1924, 0.7166, 0.4962], ["Si", "8g", 0.0264, 0.2086, 0.7324]], "relaxed_in": "r²SCAN", "starting_structure": "a calculated one from the Materials Project", "slab": {"atoms": 48, "thickness_A": 13.8, "surface_cell": {"a": 7.72, "b": 7.72, "gamma": 83.6}}}, "values": {"mean_surface_energy_J_per_m2": 2.42, "work_function_eV": [3.77, 3.89], "mean_tensile_surface_stress_averaged_over_directions_N_per_m": 1.7, "outer_atoms_move_out_from_slab_middle_A": [{"Nb": -0.3}, {"Nb": -0.34}]}, "ground_state": {"method": "r²SCAN", "program": "dft", "energy_above_hull_meV_per_atom": 47, "magnetic_order": "none"}, "notes_on_the_results": {"notes": ["Another cut of this face gives 2.47 J/m², as the mean of its two sides.", "The remaining notes are on the crystal's structure and ground state.", "Another structure of this formula, a measured one (COD 2106741) in space group P4_2/n, lies 36 meV per atom below the crystal."]}, "run_times": {"this_property": ["The learned potential PET-OMat, screening and relaxations of candidate slabs, 3 runs (at most 112 atoms): from 58 s (1 face) to 3.4 min (14 faces) on 16 vCPUs (Intel Xeon), summing to 5.9 min.", "r²SCAN relaxation in a fixed cell, 4 runs (cell with vacuum): from 5.0 min (32 atoms, 49 k-points, 8 steps) to 21 min (48 atoms, 25 k-points, 12 steps) on 16 vCPUs (AMD EPYC), summing to 46 min.", "r²SCAN single point, 7 runs: from 58 s (32 atoms, 66 k-points, cell with vacuum) to 3.6 min (48 atoms, 49 k-points, cell with vacuum) on 16 vCPUs (AMD EPYC), summing to 13 min.", "Together these used 17 vCPU-hours.", "These runs were for 4 cuts of its faces together."]}}